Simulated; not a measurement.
{"fragment": "WCl5", "formula": "WCl5", "covered_by": "W*, 23 in the cell, or 18.5 a nm²", "face": "tetragonal WSi₂(112)", "about": "Part of a network of reactions for the thermal atomic layer deposition of WSi2 on itself. The slab was cut from the crystal at rev-vdW-DF2's lattice (a = 3.226, c = 7.858 Å), and is 8.4 Å thick, with its lowest 57% of atoms held and Si outermost. In rev-vdW-DF2 it had the lowest surface energy of 19 endings of 9 low-index faces that aren't polar, each in its smallest cell, at chemical potentials midway between those of the film's equilibria with its two neighbouring solids. In rev-vdW-DF2's tests of this slab with Cl, CO and an adatom, a finer k-mesh than the energies' moved an energy of adsorption by up to 0.005 eV (0.3%), a wider cell (where the site was the same) by 0.04 eV (2.4%), and more held layers by 0.09 eV (5.5%), where the percentages are of those energies' mean size. Its outer atoms shift off their symmetric places, in patterns that lie within 0.02 eV a cell of one another. The film is taken to be this form of the crystal, though it may grow in another, or be amorphous.", "method": "Plane-wave PAW DFT in our DFT code. rev-vdW-DF2 made the structures and vibrations, from starts that learned potentials proposed, and r²SCAN+rVV10, optB88-vdW and RPBE are single points on those structures. optB88-vdW is close kin to rev-vdW-DF2, so their agreement shows little. RPBE has no dispersion, so it binds large fragments too weakly, to the slab and to each other. A star marks what is adsorbed. Energies are electronic, with no zero-point energy unless they say so. PET-MAD ran with D3 dispersion. The slab is W24Si60, with its lowest 48 atoms held, in a cell of 1.24 nm² by 27.5 Å, with a dipole correction. Its k-mesh is 2×2 shifted for structures and 3×3 for energies, which are extrapolated from a Gaussian smearing of 0.2 eV. Each energy had a search for lower electronic states. rev-vdW-DF2's also tested for a magnet, and the other methods have spin only where it found one. In a bond or a structure the slab's atoms are marked (s) and the layer's (l), and z is from the slab's highest atom under the layer alone. Atoms count as bonded within 1.22 times the sum of their covalent radii plus 0.1 Å, and hollows of different stacking aren't told apart. Wavenumbers are with the slab held still, so by the reduced mass the stretch of a bond to one of its atoms is too low, by up to about half where that atom is much the lighter. The layer is held still too, so the stretch of a heavy atom's bond to one of its light atoms can be several times too low. The layer serves as the surface. Its atoms stay near their places in the lowest arrangement found in which all touch the slab, and none of the slab's moves by over about 1.8 Å. Each energy is taken against that layer alone. Whatever the equation names is added to the whole layer. Whether such a layer would form, or last at a process's temperature, isn't tested here.", "the_layer_alone_in_rev-vdW-DF2": {"copies_by_their_bonds": {"W to 1 Si": 8, "W to 5 Si and 2 W": 5, "W to 2 Si": 4, "W to 3 Si and 1 W": 3, "W to 2 Si and 1 W": 2, "W to 5 Si and 1 W": 1}, "contacts_of_bonding_length_between_copies": {"W–W": 73}}, "known_errors": ["Against 9 binding energies of H, O and small molecules on Ru, Rh and Ir, derived from measurements, the mean absolute error was 0.33 eV (29% of the mean size) in rev-vdW-DF2, 0.49 (43%) in r²SCAN+rVV10, 0.33 (29%) in optB88-vdW and 0.29 (25%) in RPBE. In rev-vdW-DF2, all of them were too strong. RPBE's error is mostly that of NH₃ and two alkanes, which it binds too weakly or not at all. In rev-vdW-DF2, 7 differences between them of over 0.2 eV (0.61 on average) were 25% off, and 100% had the right sign. So rev-vdW-DF2 missed our pass mark (0.2 eV and 25%, with differences under 50% off and 85% right in sign). Trends between faces are barely tested. No measured case had a halogen, a precursor or a large ligand, or was on Mo or a compound.", "In all 26 whole reactions that were checked against tabulated enthalpies (of metal halides, carbonyls and RuO₄), all four methods put the way from the gaseous precursor to the film too far uphill, by a mean 1.6 to 1.9 eV a molecule (47% to 57% of the mean size). Their spread doesn't show this error, and how it's shared among the steps is unknown.", "That check is of clean faces. Among spectators only two values were checked, water's binding among O on Ru and CO's barrier to burning among O on Rh (with 0.44 of a layer, against the measured 0.5), and the mean absolute error was 0.18 eV (20% of the mean size) in rev-vdW-DF2, 0.33 (37%) in r²SCAN+rVV10, 0.18 (21%) in optB88-vdW and 0.27 (30%) in RPBE. These are too few for a pass.", "A lower arrangement may exist. A fragment that is no step's reactant has seldom had such a start.", "Of 161 random states and tops on covered faces, a search twice as long from another seed found one lower by over 0.1 eV for 29 (18%), by 1.12 eV at most, and only a higher one for 25. It found one for 1 of the 2 that had none.", "In 14 random cases with no spin in the narrower cells, VASP's r²SCAN+rVV10 gave the saddles' heights over their two ends within 0.008 eV of this program's on average (1.0% of their mean size), and 0.04 eV at worst."], "search": "The learned potential PET-MAD relaxed 112 starts, and then 96 changes to the lowest. The starts brought the free molecule down onto the layer, and as that could bond its centre to the surface, 72 more were docked. Another learned potential relaxed the lowest again, with more starts. DFT relaxed 5 of the proposed structures.", "reaction": "WCl5(g) → WCl5*", "its_energy_eV": {"covered": {"rev-vdW-DF2": -8.08, "r²SCAN+rVV10": -8.86, "optB88-vdW": -7.91, "RPBE": -6.03, "range": "2.83 eV, 37% of their mean size (0.95 eV without RPBE)", "signs": "agree"}, "clean": {"rev-vdW-DF2": -2.9, "r²SCAN+rVV10": -3.2, "optB88-vdW": -2.88, "RPBE": -1.32}}, "rise_from_the_clean_face_eV": {"rev-vdW-DF2": -5.19, "r²SCAN+rVV10": -5.66, "optB88-vdW": -5.02, "RPBE": -4.71, "range": "0.95 eV, 18% of their mean size (0.64 eV without RPBE)", "signs": "agree"}, "in_rev-vdW-DF2": {"bonded": "W to 4 W; Cl to 2 W (×4)", "bonded_on_the_clean_face": "W to 2 Si and 1 W; Cl to 1 Si (×4)", "bonds_to_the_slab_Å": {"W1–W(l)": [2.71, 2.76, 2.77, 2.79], "Cl2–W(l)": [2.48, 2.54], "Cl3–W(l)": [2.52, 2.6], "Cl5–W(l)": [2.47, 2.6], "Cl6–W(l)": [2.44, 2.55]}, "own_bonds_Å": {"W1–Cl2": 2.67, "W1–Cl3": 2.49, "W1–Cl4": 2.39, "W1–Cl5": 2.62, "W1–Cl6": 2.62}, "bader_charge_e": -1.82, "bader_charges_e": {"W1": 0.97, "Cl2": -0.55, "Cl3": -0.55, "Cl4": -0.57, "Cl5": -0.57, "Cl6": -0.55}, "work_function_eV": {"the_layer_alone": 4.53, "with_it": 5.08}, "wavenumbers_cm-1": "64 79 103 106 118 120 128 129 156 168 189 194 195 255 260 263 278 309", "structure_Å": "W1 0.00 0.00 4.00; Cl2 -2.57 0.30 4.69; Cl3 0.62 2.40 4.27; Cl4 0.13 -0.25 6.38; Cl5 -0.56 -2.55 4.18; Cl6 2.58 -0.34 4.30; W(l) -0.72 1.91 2.09; W(l) 0.34 -0.63 1.34; W(l) 1.90 1.26 2.43; W(l) -2.05 -1.10 2.63; W(l) -3.71 1.19 2.67; W(l) -0.68 -3.70 2.00; W(l) 2.97 -1.33 2.11"}, "doubts": ["Some of these results are doubtful; see the notes after them."], "notes_on_the_results": {"doubts": ["In rev-vdW-DF2 2 of 5 starts of WCl5* didn't stay as they were. The lowest of those became WCl* + 4 Cl*, 2.68 eV below the given state, which may be short-lived.", "On PET-MAD 85 of 112 starts of WCl5* broke up, so it may split as it lands. Its state is only the lowest that stayed whole.", "The layer itself may not last. In rev-vdW-DF2 a structure of it in which a copy rose out of contact with the slab lay 0.14 eV lower, and was set aside."]}, "run_times": ["a search for a fragment's layers with the learned potential PET-MAD (112 atoms): 5,081 s on 16 vCPUs (AMD EPYC).", "anneals by molecular dynamics, and relaxations with a learned potential, and not DFT (107 atoms): 39 s on one shared H100.", "relaxations with a learned potential, and not DFT, 2 runs (107 to 113 atoms): 2 to 33 s each on one shared H100.", "rev-vdW-DF2 relaxation of a slab in our DFT code, 10 runs (107 to 113 atoms): 111 to 635 s each on 16 vCPUs (AMD EPYC, Intel Xeon).", "rev-vdW-DF2 single point on a slab in our DFT code, with a search for lower electronic states, 4 runs (107 to 113 atoms): 27 to 498 s each on 16 vCPUs (AMD EPYC, Intel Xeon).", "a search for a fragment's poses with the learned potential PET-MAD (113 atoms): 1,923 s on 16 vCPUs (AMD EPYC).", "r²SCAN+rVV10 single point on a slab in our DFT code, with a search for lower electronic states, 2 runs (107 to 113 atoms): 396 to 509 s each on 16 vCPUs (Intel Xeon).", "optB88-vdW single point on a slab in our DFT code, with a search for lower electronic states, 2 runs (107 to 113 atoms): 53 to 73 s each on 16 vCPUs (AMD EPYC).", "RPBE single point on a slab in our DFT code, with a search for lower electronic states, 2 runs (107 to 113 atoms): 47 to 69 s each on 16 vCPUs (AMD EPYC).", "rev-vdW-DF2 force constants of an adsorbate by finite differences in our DFT code (113 atoms): 1,412 s on 16 vCPUs (Intel Xeon)."]}